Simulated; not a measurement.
{"formula": "CaHg", "space_group": "Pm-3m", "property": "electron–phonon coupling and superconductivity", "method": {"name": "Harmonic phonons and their coupling to the electrons by linear response in r²SCAN, without spin–orbit coupling, and then the isotropic Eliashberg equations, with an assumed μ* of 0.13, the conventional value (arXiv:cond-mat/9604124), which we take at the phonons' root mean square energy", "program": "dft", "known_error": "In our tests on 39 superconductors it gave 0.3 to 5.5 times the measured transition temperature, and typically 1.3 times, on 20 its λ was typically 1.5 times the value inferred from experiment, and a few metals that hardly superconduct, or don't, got transitions of up to 12 K."}, "notes": ["The mesh of phonons stands for a supercell 16 Å wide. The electrons' smearing of 0.4 eV, with which the phonons were calculated, can hide a weak charge-density wave. For the sums over the Fermi surface, the phonons and their coupling were interpolated onto a much denser mesh.", "The anisotropic transition temperature is from equations that let the gap vary over the Fermi surface, and follow the density of states away from the Fermi level.", "With an eighth of the points on the mesh for the Fermi surface, λ comes out within 1%. The full mesh's density of states is within 3% of the converged one. The phonons' own mesh wasn't refined. At q = (0.5, 0, 0) and q = (0.5, 0.5, 0) in the reciprocal axes of the cell that is given, where a distortion would double the primitive cell, the phonons are merely interpolated, so an instability there could be missed.", "Spin–orbit coupling is left out, which may matter with Hg.", "A transition temperature of zero means that none was found down to 0.1 K."], "caution": "The crystal's structure or ground state is in some doubt; see the notes after the results.", "values": {"electron_phonon_coupling_lambda": 0.38, "lambda_by_the_element_that_moves": {"Ca": 0.1, "Hg": 0.29}, "three_lowest_branches_share_of_lambda_percent": 76, "most_strongly_coupled_share_of_the_zone_that_gives_half_of_lambda_percent": 39, "superconducting_temperature_K": 0.0, "superconducting_temperature_at_other_mu_star_K": {"0.10": 0.24, "0.16": 0}, "superconducting_temperature_anisotropic_K": 0.12, "sommerfeld_coefficient_with_phonon_enhancement_mJ_per_K2_per_mol_of_formula_units": 3.5, "states_of_both_spins_at_fermi_level_per_eV_per_atom": 0.53, "plasma_energy_eV": 6.7, "root_mean_square_fermi_speed_1e6_m_per_s": 0.92, "coupling_weighted_logarithmic_mean_phonon_energy_meV": 7.5, "coupling_weighted_root_mean_square_phonon_energy_meV": 11, "lambda_times_mean_square_phonon_energy_meV2": 45, "phonon_energy_below_which_half_of_lambda_lies_meV": 6.1, "highest_phonon_energy_meV": 23}, "measured": ["Measured: superconducting temperature 1.6 K (B2 (CsCl type))."], "structure": {"cell": {"a": 3.755}, "sites": [["Ca", "1a", 0, 0, 0], ["Hg", "1b", 0.5, 0.5, 0.5]], "relaxed_in": "r²SCAN", "starting_structure": "a calculated one from the Materials Project"}, "ground_state": {"method": "r²SCAN", "program": "dft", "energy_above_hull_meV_per_atom": 0, "magnetic_order": "none"}, "notes_on_the_results": {"notes": ["The remaining notes are on the crystal's structure and ground state.", "Learned potentials relaxed some other structures of this formula and put them higher, and DFT didn't calculate them, so one may still be lower."]}, "run_times": {"this_property": ["r²SCAN single point (2 atoms, 256 k-points): 3 s on 4 vCPUs (AMD EPYC).", "r²SCAN relaxation, 2 runs (2 atoms, 2 steps): 6 s (13×13×13 k-mesh) and 7 s (4,000 k-points) on 4 vCPUs (AMD EPYC).", "r²SCAN DFPT electron–phonon coupling with its ground state, Boltzmann resistivity and Eliashberg equations (2 atoms, 1,458 k-points, 54-point q-mesh, 21,296-point fine k- and q-mesh): 3.3 min on 16 vCPUs (AMD EPYC).", "Together these used 54 vCPU-minutes."]}}